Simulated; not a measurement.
{"material": "amorphous Sc₀.₅Si₀.₅O₁.₀₇N₀.₄₆ on 4H-SiC", "family": "amorphous insulators on GaN and silicon carbide", "design": {"channel": "4H-SiC", "host": "Sc", "guest": "Si", "share": 0.5, "nitrogen": 0.3}, "what": "one periodic stack of amorphous Sc₀.₅Si₀.₅O₁.₀₇N₀.₄₆ and 4H-SiC(0001), with two interfaces", "formula": "Sc22C120H24N24O53Si142", "method": "Quenched from the melt with the learned potential PET-MAD, and partly relaxed in r²SCAN with the channel's inner planes held. The barriers use this stack's line-up, HSE06 edges for the channel, and dielectric-dependent PBE0 edges for the vibrating glass. The channel is two mirrored halves, whose backs are capped with hydrogen and face each other across a gap.", "check_against_measurements": {"summary": "Barriers for holes were compared with 18 photoemission values from three groups, mostly of simple oxides on GaN. A change of insulator within one group's values was 0.63 eV off, against 1.03 eV for predicting no change, but among the metal oxides alone it was hardly better than predicting no change. Barriers for electrons failed the same check (1.6 eV off, no better than no change), and oxynitrides, the interface's own dipole and the other properties are unchecked.", "properties": {"barrier for holes": {"bar": "missed, with an error in a change of 0.63 eV, where 0.5 was allowed and predicting no change gives 1.03", "least_change_taken_as_resolved": "0.65 eV"}}, "failed": {"barrier for electrons": "an error in a change of 1.63 eV, against a bar of 0.50 and 1.60 for predicting no change"}}, "known_limit": "Against 12 measured cases on GaN and SiC, ten of this method's conduction edges were within about 0.8 eV, as often high as low. MgO's was about 3 eV too low, and that of an oxide of Al and Ti 1.5 eV too high. So a change in the barrier for electrons between insulators was no better than predicting none.", "caveats": ["By our own rule, a cell is partly crystallised if its cations' strongest Bragg peak is over half a perfect crystal's. Glassy ones have 0.15 to 0.4 of it, and some lie between.", "The hybrid's gaps of these glasses can miss those of real films by about 2 eV either way. Silica's is 9.9 eV against a measured 8.9 (Afanas'ev and Stesmans, 2000), and MgO's barriers on GaN are 2.3 eV for holes and 0.1 for electrons, against a measured 1.2 and 2.8 (Supardan and colleagues, 2019)."], "against_photoemission": "This very pair wasn't compared. In the check's SiO₂ on 4H-SiC, the insulator's conduction edge over the channel's valence edge is 0.13 eV above one group's measured value, and the barrier for holes is 0.88 eV above one group's measured value. Nitrogen moves the valence edge, and this design may miss by another amount.", "quench_ps": 13.8, "partly_crystallised": false, "strongest_bragg_peak_of_the_cations": 0.363, "barriers_ev": {"electrons": 1.889, "holes": 0.6}, "r2scan_gap_at_one_k_point_ev": 1.78, "largest_force_left_ev_angstrom": 0.106, "structure_from_learned_potential": {"lattice_angstrom": [[9.228, 5.328, 0.0], [-9.228, 5.328, 0.0], [0.0, 0.0, 44.496]], "sites_fractional": [["Si", 0.9973, 0.4947, 0.6161], ["Si", 0.1689, 0.829, 0.6153], ["Si", 0.0031, 0.9966, 0.6177], ["Si", 0.163, 0.3323, 0.6161], ["Si", 0.334, 0.6629, 0.6139], ["Si", 0.3405, 0.1682, 0.6142], ["Si", 0.5011, 0.4953, 0.6164], ["Si", 0.6716, 0.8298, 0.616], ["Si", 0.4993, 0.9925, 0.6157], ["Si", 0.6684, 0.3327, 0.6132], ["Si", 0.8332, 0.6648, 0.6159], ["Si", 0.8332, 0.1621, 0.6176], ["C", 0.1659, 0.6622, 0.6016], ["C", 0.3347, 0.9973, 0.602], ["C", 0.1689, 0.1654, 0.6034], ["C", 0.3339, 0.4968, 0.6021], ["C", 0.5026, 0.83, 0.6015], ["C", 0.5022, 0.3324, 0.6], ["C", 0.6668, 0.6624, 0.6019], ["C", 0.838, 0.9979, 0.6023], ["C", 0.6649, 0.1616, 0.6026], ["C", 0.8349, 0.4998, 0.6013], ["C", 0.0025, 0.8311, 0.6027], ["C", 0.9974, 0.3298, 0.6016], ["Si", 0.1659, 0.6656, 0.559], ["Si", 0.3338, 0.9997, 0.559], ["Si", 0.1663, 0.1663, 0.5597], ["Si", 0.3335, 0.4995, 0.5593], ["Si", 0.5009, 0.8331, 0.559], ["Si", 0.5003, 0.3335, 0.5584], ["Si", 0.6666, 0.6659, 0.5594], ["Si", 0.8348, 0.9999, 0.5598], ["Si", 0.6661, 0.1652, 0.5594], ["Si", 0.8338, 0.5003, 0.559], ["Si", 0.0001, 0.8331, 0.5595], ["Si", 0.9993, 0.3326, 0.5594], ["C", 0.1667, 0.5, 0.5453], ["C", 0.3333, 0.8333, 0.5453], ["C", 0.1667, 1.0, 0.5453], ["C", 0.3333, 0.3333, 0.5453], ["C", 0.5, 0.6667, 0.5453], ["C", 0.5, 0.1667, 0.5453], ["C", 0.6667, 0.5, 0.5453], ["C", 0.8333, 0.8333, 0.5453], ["C", 0.6667, 1.0, 0.5453], ["C", 0.8333, 0.3333, 0.5453], ["C", 0.0, 0.6667, 0.5453], ["C", 0.0, 0.1667, 0.5453], ["Si", 0.1667, 0.5, 0.5027], ["Si", 0.3333, 0.8333, 0.5027], ["Si", 0.1667, 1.0, 0.5027], ["Si", 0.3333, 0.3333, 0.5027], ["Si", 0.5, 0.6667, 0.5027], ["Si", 0.5, 0.1667, 0.5027], ["Si", 0.6667, 0.5, 0.5027], ["Si", 0.8333, 0.8333, 0.5027], ["Si", 0.6667, 1.0, 0.5027], ["Si", 0.8333, 0.3333, 0.5027], ["Si", 0.0, 0.6667, 0.5027], ["Si", 0.0, 0.1667, 0.5027], ["C", 0.1667, 0.6667, 0.4885], ["C", 0.3333, 0.0, 0.4885], ["C", 0.1667, 0.1667, 0.4885], ["C", 0.3333, 0.5, 0.4885], ["C", 0.5, 0.8333, 0.4885], ["C", 0.5, 0.3333, 0.4885], ["C", 0.6667, 0.6667, 0.4885], ["C", 0.8333, 0.0, 0.4885], ["C", 0.6667, 0.1667, 0.4885], ["C", 0.8333, 0.5, 0.4885], ["C", 0.0, 0.8333, 0.4885], ["C", 0.0, 0.3333, 0.4885], ["Si", 0.1667, 0.6667, 0.4461], ["Si", 0.3333, 0.0, 0.4461], ["Si", 0.1667, 0.1667, 0.4461], ["Si", 0.3333, 0.5, 0.4461], ["Si", 0.5, 0.8333, 0.4461], ["Si", 0.5, 0.3333, 0.4461], ["Si", 0.6667, 0.6667, 0.4461], ["Si", 0.8333, 0.0, 0.4461], ["Si", 0.6667, 0.1667, 0.4461], ["Si", 0.8333, 0.5, 0.4461], ["Si", 0.0, 0.8333, 0.4461], ["Si", 0.0, 0.3333, 0.4461], ["C", 1.0, 0.5, 0.4321], ["C", 0.1667, 0.8333, 0.4321], ["C", 0.0, 0.0, 0.4321], ["C", 0.1667, 0.3333, 0.4321], ["C", 0.3333, 0.6667, 0.4321], ["C", 0.3333, 0.1667, 0.4321], ["C", 0.5, 0.5, 0.4321], ["C", 0.6667, 0.8333, 0.4321], ["C", 0.5, 1.0, 0.4321], ["C", 0.6667, 0.3333, 0.4321], ["C", 0.8333, 0.6667, 0.4321], ["C", 0.8333, 0.1667, 0.4321], ["Si", 1.0, 0.5, 0.3895], ["Si", 0.1667, 0.8333, 0.3895], ["Si", 0.0, 0.0, 0.3895], ["Si", 0.1667, 0.3333, 0.3895], ["Si", 0.3333, 0.6667, 0.3895], ["Si", 0.3333, 0.1667, 0.3895], ["Si", 0.5, 0.5, 0.3895], ["Si", 0.6667, 0.8333, 0.3895], ["Si", 0.5, 1.0, 0.3895], ["Si", 0.6667, 0.3333, 0.3895], ["Si", 0.8333, 0.6667, 0.3895], ["Si", 0.8333, 0.1667, 0.3895], ["C", 0.1667, 0.6667, 0.3754], ["C", 0.3333, 0.0, 0.3754], ["C", 0.1667, 0.1667, 0.3754], ["C", 0.3333, 0.5, 0.3754], ["C", 0.5, 0.8333, 0.3754], ["C", 0.5, 0.3333, 0.3754], ["C", 0.6667, 0.6667, 0.3754], ["C", 0.8333, 0.0, 0.3754], ["C", 0.6667, 0.1667, 0.3754], ["C", 0.8333, 0.5, 0.3754], ["C", 0.0, 0.8333, 0.3754], ["C", 0.0, 0.3333, 0.3754], ["H", 0.1667, 0.6667, 0.3513], ["H", 0.3333, 0.0, 0.3513], ["H", 0.1667, 0.1667, 0.3513], ["H", 0.3333, 0.5, 0.3513], ["H", 0.5, 0.8333, 0.3513], ["H", 0.5, 0.3333, 0.3513], ["H", 0.6667, 0.6667, 0.3513], ["H", 0.8333, 0.0, 0.3513], ["H", 0.6667, 0.1667, 0.3513], ["H", 0.8333, 0.5, 0.3513], ["H", 0.0, 0.8333, 0.3513], ["H", 0.0, 0.3333, 0.3513], ["Si", 0.001, 0.5067, 0.0002], ["Si", 0.1683, 0.8423, 0.9996], ["Si", 0.9977, 0.0053, 0.9994], ["Si", 0.1671, 0.3438, 0.9968], ["Si", 0.3354, 0.6783, 0.0002], ["Si", 0.3277, 0.1696, 0.9989], ["Si", 0.5016, 0.5052, 0.0073], ["Si", 0.6653, 0.8391, 0.9957], ["Si", 0.5027, 0.0154, 0.997], ["Si", 0.6739, 0.3419, 0.0009], ["Si", 0.842, 0.6752, 0.9996], ["Si", 0.8408, 0.1742, 0.0022], ["C", 0.1678, 0.674, 0.0138], ["C", 0.3355, 0.0072, 0.0139], ["C", 0.1657, 0.1755, 0.0127], ["C", 0.3352, 0.5076, 0.0135], ["C", 0.5031, 0.8445, 0.0119], ["C", 0.4998, 0.3359, 0.013], ["C", 0.6699, 0.6733, 0.0119], ["C", 0.8298, 0.0008, 0.014], ["C", 0.67, 0.173, 0.0138], ["C", 0.8353, 0.5078, 0.0147], ["C", 0.0025, 0.8406, 0.015], ["C", 0.0048, 0.3421, 0.0149], ["Si", 0.1667, 0.6683, 0.0564], ["Si", 0.3334, 0.0007, 0.0562], ["Si", 0.1658, 0.1679, 0.0557], ["Si", 0.3326, 0.5007, 0.057], ["Si", 0.5012, 0.8368, 0.0555], ["Si", 0.4995, 0.3327, 0.057], ["Si", 0.6681, 0.669, 0.0566], ["Si", 0.8322, 0.9995, 0.0563], ["Si", 0.6668, 0.1669, 0.0564], ["Si", 0.8343, 0.5015, 0.0568], ["Si", 0.001, 0.8346, 0.0567], ["Si", 0.0012, 0.3347, 0.0567], ["C", 0.1667, 0.5, 0.0706], ["C", 0.3333, 0.8333, 0.0706], ["C", 0.1667, 1.0, 0.0706], ["C", 0.3333, 0.3333, 0.0706], ["C", 0.5, 0.6667, 0.0706], ["C", 0.5, 0.1667, 0.0706], ["C", 0.6667, 0.5, 0.0706], ["C", 0.8333, 0.8333, 0.0706], ["C", 0.6667, 1.0, 0.0706], ["C", 0.8333, 0.3333, 0.0706], ["C", 0.0, 0.6667, 0.0706], ["C", 0.0, 0.1667, 0.0706], ["Si", 0.1667, 0.5, 0.1132], ["Si", 0.3333, 0.8333, 0.1132], ["Si", 0.1667, 1.0, 0.1132], ["Si", 0.3333, 0.3333, 0.1132], ["Si", 0.5, 0.6667, 0.1132], ["Si", 0.5, 0.1667, 0.1132], ["Si", 0.6667, 0.5, 0.1132], ["Si", 0.8333, 0.8333, 0.1132], ["Si", 0.6667, 1.0, 0.1132], ["Si", 0.8333, 0.3333, 0.1132], ["Si", 0.0, 0.6667, 0.1132], ["Si", 0.0, 0.1667, 0.1132], ["C", 0.1667, 0.6667, 0.1273], ["C", 0.3333, 0.0, 0.1273], ["C", 0.1667, 0.1667, 0.1273], ["C", 0.3333, 0.5, 0.1273], ["C", 0.5, 0.8333, 0.1273], ["C", 0.5, 0.3333, 0.1273], ["C", 0.6667, 0.6667, 0.1273], ["C", 0.8333, 0.0, 0.1273], ["C", 0.6667, 0.1667, 0.1273], ["C", 0.8333, 0.5, 0.1273], ["C", 0.0, 0.8333, 0.1273], ["C", 0.0, 0.3333, 0.1273], ["Si", 0.1667, 0.6667, 0.1698], ["Si", 0.3333, 0.0, 0.1698], ["Si", 0.1667, 0.1667, 0.1698], ["Si", 0.3333, 0.5, 0.1698], ["Si", 0.5, 0.8333, 0.1698], ["Si", 0.5, 0.3333, 0.1698], ["Si", 0.6667, 0.6667, 0.1698], ["Si", 0.8333, 0.0, 0.1698], ["Si", 0.6667, 0.1667, 0.1698], ["Si", 0.8333, 0.5, 0.1698], ["Si", 0.0, 0.8333, 0.1698], ["Si", 0.0, 0.3333, 0.1698], ["C", 1.0, 0.5, 0.1838], ["C", 0.1667, 0.8333, 0.1838], ["C", 0.0, 0.0, 0.1838], ["C", 0.1667, 0.3333, 0.1838], ["C", 0.3333, 0.6667, 0.1838], ["C", 0.3333, 0.1667, 0.1838], ["C", 0.5, 0.5, 0.1838], ["C", 0.6667, 0.8333, 0.1838], ["C", 0.5, 1.0, 0.1838], ["C", 0.6667, 0.3333, 0.1838], ["C", 0.8333, 0.6667, 0.1838], ["C", 0.8333, 0.1667, 0.1838], ["Si", 1.0, 0.5, 0.2263], ["Si", 0.1667, 0.8333, 0.2263], ["Si", 0.0, 0.0, 0.2263], ["Si", 0.1667, 0.3333, 0.2263], ["Si", 0.3333, 0.6667, 0.2263], ["Si", 0.3333, 0.1667, 0.2263], ["Si", 0.5, 0.5, 0.2263], ["Si", 0.6667, 0.8333, 0.2263], ["Si", 0.5, 1.0, 0.2263], ["Si", 0.6667, 0.3333, 0.2263], ["Si", 0.8333, 0.6667, 0.2263], ["Si", 0.8333, 0.1667, 0.2263], ["C", 0.1667, 0.6667, 0.2405], ["C", 0.3333, 0.0, 0.2405], ["C", 0.1667, 0.1667, 0.2405], ["C", 0.3333, 0.5, 0.2405], ["C", 0.5, 0.8333, 0.2405], ["C", 0.5, 0.3333, 0.2405], ["C", 0.6667, 0.6667, 0.2405], ["C", 0.8333, 0.0, 0.2405], ["C", 0.6667, 0.1667, 0.2405], ["C", 0.8333, 0.5, 0.2405], ["C", 0.0, 0.8333, 0.2405], ["C", 0.0, 0.3333, 0.2405], ["H", 0.1667, 0.6667, 0.2646], ["H", 0.3333, 0.0, 0.2646], ["H", 0.1667, 0.1667, 0.2646], ["H", 0.3333, 0.5, 0.2646], ["H", 0.5, 0.8333, 0.2646], ["H", 0.5, 0.3333, 0.2646], ["H", 0.6667, 0.6667, 0.2646], ["H", 0.8333, 0.0, 0.2646], ["H", 0.6667, 0.1667, 0.2646], ["H", 0.8333, 0.5, 0.2646], ["H", 0.0, 0.8333, 0.2646], ["H", 0.0, 0.3333, 0.2646], ["Si", 0.3245, 0.8098, 0.6681], ["N", 0.7587, 0.0939, 0.7871], ["N", 0.9788, 0.0604, 0.8289], ["O", 0.5403, 0.0081, 0.8263], ["Si", 0.0319, 0.9812, 0.7574], ["O", 0.1828, 0.5362, 0.8552], ["O", 0.3082, 0.4471, 0.7597], ["O", 0.8639, 0.1821, 0.9659], ["O", 0.753, 0.2156, 0.9221], ["O", 0.2818, 0.8253, 0.8061], ["Si", 0.8455, 0.8293, 0.8902], ["Sc", 0.6791, 0.9849, 0.6782], ["N", 0.8165, 0.1776, 0.8489], ["N", 0.6754, 0.2944, 0.8169], ["Si", 0.2311, 0.4032, 0.8571], ["N", 0.0754, 0.6996, 0.8793], ["Sc", 0.9511, 0.5013, 0.7462], ["O", 0.154, 0.3422, 0.6526], ["Sc", 0.3136, 0.6323, 0.7387], ["N", 0.9445, 0.5768, 0.8262], ["O", 0.194, 0.8285, 0.6526], ["O", 0.4016, 0.9777, 0.7599], ["O", 0.9564, 0.4199, 0.893], ["Sc", 0.8121, 0.8646, 0.8144], ["O", 0.0914, 0.1508, 0.7677], ["Sc", 0.5003, 0.8477, 0.7983], ["O", 0.735, 0.8466, 0.7103], ["O", 0.4686, 0.63, 0.7092], ["O", 0.3922, 0.484, 0.8713], ["O", 0.1522, 0.6614, 0.7529], ["Si", 0.84, 0.4358, 0.8037], ["O", 0.171, 0.4659, 0.7104], ["Sc", 0.5442, 0.4518, 0.8883], ["O", 0.9501, 0.6852, 0.7081], ["Si", 0.9078, 0.6319, 0.8586], ["Si", 0.7, 0.1424, 0.8184], ["O", 0.5578, 0.3181, 0.7012], ["O", 0.309, 0.7767, 0.7029], ["N", 0.5072, 0.4303, 0.7984], ["Sc", 0.1565, 0.291, 0.7335], ["N", 0.4432, 0.2574, 0.8572], ["N", 0.4926, 0.4702, 0.6546], ["N", 0.1286, 0.9089, 0.7696], ["Sc", 0.6127, 0.9395, 0.8674], ["O", 0.3634, 0.6241, 0.7989], ["O", 0.3297, 0.6701, 0.6518], ["Si", 0.4412, 0.1441, 0.8862], ["N", 0.5436, 0.2763, 0.9122], ["O", 0.9459, 0.1748, 0.7181], ["N", 0.823, 0.1557, 0.6553], ["Sc", 0.7712, 0.0298, 0.7458], ["O", 0.5538, 0.0872, 0.8787], ["Sc", 0.8871, 0.8218, 0.6869], ["O", 0.335, 0.6773, 0.9637], ["O", 0.7585, 0.5006, 0.8738], ["Si", 0.001, 0.849, 0.9488], ["O", 0.8686, 0.6953, 0.9631], ["Si", 0.9409, 0.1241, 0.8616], ["Si", 0.6073, 0.7171, 0.7309], ["Sc", 0.15, 0.6102, 0.8106], ["O", 0.3219, 0.159, 0.9621], ["O", 0.8652, 0.7651, 0.8577], ["O", 0.9824, 0.4883, 0.653], ["O", 0.6456, 0.6034, 0.7463], ["Si", 0.3199, 0.0159, 0.946], ["O", 0.4787, 0.9541, 0.6542], ["Sc", 0.7454, 0.2961, 0.8794], ["O", 0.554, 0.7992, 0.7544], ["O", 0.991, 0.5059, 0.9641], ["N", 0.8318, 0.9823, 0.8873], ["N", 0.9919, 0.8547, 0.9106], ["Sc", 0.9792, 0.3627, 0.937], ["O", 0.8694, 0.3888, 0.7093], ["Sc", 0.2005, 0.1355, 0.8371], ["O", 0.0182, 0.9852, 0.6552], ["Si", 0.1406, 0.8816, 0.8891], ["O", 0.8617, 0.9085, 0.7654], ["O", 0.1622, 0.9607, 0.8576], ["O", 0.5242, 0.8131, 0.9029], ["Si", 0.4959, 0.273, 0.8191], ["O", 0.6803, 0.8303, 0.6522], ["Sc", 0.9943, 0.2214, 0.8006], ["O", 0.7723, 0.477, 0.7717], ["Sc", 0.5024, 0.1264, 0.7265], ["O", 0.3158, 0.0236, 0.7047], ["Sc", 0.3306, 0.4825, 0.6793], ["N", 0.225, 0.353, 0.8195], ["O", 0.7654, 0.6755, 0.8012], ["Sc", 0.1702, 0.8389, 0.729], ["N", 0.6638, 0.8367, 0.9569], ["Si", 0.2891, 0.5348, 0.9427], ["O", 0.2772, 0.2862, 0.7003], ["O", 0.3706, 0.1811, 0.6518], ["Sc", 0.8342, 0.0223, 0.9382], ["Sc", 0.9745, 0.3109, 0.6834], ["O", 0.6244, 0.8258, 0.8304], ["O", 0.2015, 0.5565, 0.9146], ["Sc", 0.2001, 0.0928, 0.6847], ["Si", 0.577, 0.7343, 0.926], ["O", 0.4504, 0.5622, 0.9326], ["O", 0.8366, 0.6688, 0.653], ["N", 0.3498, 0.1285, 0.8039], ["N", 0.1065, 0.2506, 0.8744], ["N", 0.9725, 0.4107, 0.7868], ["Si", 0.3585, 0.463, 0.7956], ["N", 0.1733, 0.3765, 0.9589], ["O", 0.6813, 0.3455, 0.9646], ["N", 0.2988, 0.0041, 0.9074], ["O", 0.6915, 0.6995, 0.9055], ["N", 0.9841, 0.9903, 0.9614], ["Si", 0.1098, 0.5635, 0.8857], ["Si", 0.6661, 0.5488, 0.7797], ["Si", 0.2906, 0.9667, 0.7878], ["O", 0.6344, 0.0575, 0.7161], ["O", 0.6609, 0.3458, 0.6503], ["O", 0.0477, 0.9704, 0.7187], ["Si", 0.5137, 0.3328, 0.6676], ["Sc", 0.8404, 0.508, 0.6803], ["N", 0.1669, 0.8652, 0.9605], ["Si", 0.6158, 0.2167, 0.9395], ["N", 0.4931, 0.0501, 0.9579]]}, "structure_after_r2scan": {"lattice_angstrom": [[9.228, 5.328, 0.0], [-9.228, 5.328, 0.0], [0.0, 0.0, 44.496]], "sites_fractional": [["Si", 0.9972, 0.4936, 0.6161], ["Si", 0.1677, 0.8271, 0.6154], ["Si", 0.0018, 0.9947, 0.6178], ["Si", 0.1616, 0.3307, 0.6163], ["Si", 0.3331, 0.6616, 0.6142], ["Si", 0.3392, 0.166, 0.6144], ["Si", 0.4998, 0.4929, 0.6171], ["Si", 0.6705, 0.8287, 0.6163], ["Si", 0.4974, 0.9906, 0.6161], ["Si", 0.6671, 0.3313, 0.6138], ["Si", 0.8318, 0.6636, 0.616], ["Si", 0.8316, 0.1605, 0.6178], ["C", 0.1653, 0.6611, 0.6015], ["C", 0.3333, 0.9956, 0.6021], ["C", 0.1681, 0.1641, 0.6035], ["C", 0.3331, 0.4955, 0.6024], ["C", 0.5016, 0.8289, 0.6017], ["C", 0.5012, 0.3305, 0.6002], ["C", 0.6652, 0.6612, 0.602], ["C", 0.8367, 0.9965, 0.6024], ["C", 0.6634, 0.1604, 0.6028], ["C", 0.8338, 0.4982, 0.6015], ["C", 0.0016, 0.8295, 0.6026], ["C", 0.9965, 0.3284, 0.6016], ["Si", 0.1658, 0.6652, 0.5592], ["Si", 0.3337, 0.9993, 0.5592], ["Si", 0.1663, 0.1661, 0.5599], ["Si", 0.3335, 0.4993, 0.5596], ["Si", 0.5008, 0.8329, 0.5593], ["Si", 0.5002, 0.3333, 0.5586], ["Si", 0.6661, 0.6655, 0.5596], ["Si", 0.8346, 0.9997, 0.56], ["Si", 0.6657, 0.165, 0.5597], ["Si", 0.8335, 0.4999, 0.5592], ["Si", 0.0, 0.8327, 0.5597], ["Si", 0.999, 0.3322, 0.5595], ["C", 0.1667, 0.5, 0.5453], ["C", 0.3333, 0.8333, 0.5453], ["C", 0.1667, 1.0, 0.5453], ["C", 0.3333, 0.3333, 0.5453], ["C", 0.5, 0.6667, 0.5453], ["C", 0.5, 0.1667, 0.5453], ["C", 0.6667, 0.5, 0.5453], ["C", 0.8333, 0.8333, 0.5453], ["C", 0.6667, 1.0, 0.5453], ["C", 0.8333, 0.3333, 0.5453], ["C", 0.0, 0.6667, 0.5453], ["C", 0.0, 0.1667, 0.5453], ["Si", 0.1667, 0.5, 0.5027], ["Si", 0.3333, 0.8333, 0.5027], ["Si", 0.1667, 1.0, 0.5027], ["Si", 0.3333, 0.3333, 0.5027], ["Si", 0.5, 0.6667, 0.5027], ["Si", 0.5, 0.1667, 0.5027], ["Si", 0.6667, 0.5, 0.5027], ["Si", 0.8333, 0.8333, 0.5027], ["Si", 0.6667, 1.0, 0.5027], ["Si", 0.8333, 0.3333, 0.5027], ["Si", 0.0, 0.6667, 0.5027], ["Si", 0.0, 0.1667, 0.5027], ["C", 0.1667, 0.6667, 0.4885], ["C", 0.3333, 0.0, 0.4885], ["C", 0.1667, 0.1667, 0.4885], ["C", 0.3333, 0.5, 0.4885], ["C", 0.5, 0.8333, 0.4885], ["C", 0.5, 0.3333, 0.4885], ["C", 0.6667, 0.6667, 0.4885], ["C", 0.8333, 0.0, 0.4885], ["C", 0.6667, 0.1667, 0.4885], ["C", 0.8333, 0.5, 0.4885], ["C", 0.0, 0.8333, 0.4885], ["C", 0.0, 0.3333, 0.4885], ["Si", 0.1667, 0.6667, 0.4461], ["Si", 0.3333, 0.0, 0.4461], ["Si", 0.1667, 0.1667, 0.4461], ["Si", 0.3333, 0.5, 0.4461], ["Si", 0.5, 0.8333, 0.4461], ["Si", 0.5, 0.3333, 0.4461], ["Si", 0.6667, 0.6667, 0.4461], ["Si", 0.8333, 0.0, 0.4461], ["Si", 0.6667, 0.1667, 0.4461], ["Si", 0.8333, 0.5, 0.4461], ["Si", 0.0, 0.8333, 0.4461], ["Si", 0.0, 0.3333, 0.4461], ["C", 1.0, 0.5, 0.4321], ["C", 0.1667, 0.8333, 0.4321], ["C", 0.0, 0.0, 0.4321], ["C", 0.1667, 0.3333, 0.4321], ["C", 0.3333, 0.6667, 0.4321], ["C", 0.3333, 0.1667, 0.4321], ["C", 0.5, 0.5, 0.4321], ["C", 0.6667, 0.8333, 0.4321], ["C", 0.5, 1.0, 0.4321], ["C", 0.6667, 0.3333, 0.4321], ["C", 0.8333, 0.6667, 0.4321], ["C", 0.8333, 0.1667, 0.4321], ["Si", 1.0, 0.5, 0.3895], ["Si", 0.1667, 0.8333, 0.3895], ["Si", 0.0, 0.0, 0.3895], ["Si", 0.1667, 0.3333, 0.3895], ["Si", 0.3333, 0.6667, 0.3895], ["Si", 0.3333, 0.1667, 0.3895], ["Si", 0.5, 0.5, 0.3895], ["Si", 0.6667, 0.8333, 0.3895], ["Si", 0.5, 1.0, 0.3895], ["Si", 0.6667, 0.3333, 0.3895], ["Si", 0.8333, 0.6667, 0.3895], ["Si", 0.8333, 0.1667, 0.3895], ["C", 0.1667, 0.6667, 0.3754], ["C", 0.3333, 0.0, 0.3754], ["C", 0.1667, 0.1667, 0.3754], ["C", 0.3333, 0.5, 0.3754], ["C", 0.5, 0.8333, 0.3754], ["C", 0.5, 0.3333, 0.3754], ["C", 0.6667, 0.6667, 0.3754], ["C", 0.8333, 0.0, 0.3754], ["C", 0.6667, 0.1667, 0.3754], ["C", 0.8333, 0.5, 0.3754], ["C", 0.0, 0.8333, 0.3754], ["C", 0.0, 0.3333, 0.3754], ["H", 0.1667, 0.6667, 0.3513], ["H", 0.3333, 0.0, 0.3513], ["H", 0.1667, 0.1667, 0.3513], ["H", 0.3333, 0.5, 0.3513], ["H", 0.5, 0.8333, 0.3513], ["H", 0.5, 0.3333, 0.3513], ["H", 0.6667, 0.6667, 0.3513], ["H", 0.8333, 0.0, 0.3513], ["H", 0.6667, 0.1667, 0.3513], ["H", 0.8333, 0.5, 0.3513], ["H", 0.0, 0.8333, 0.3513], ["H", 0.0, 0.3333, 0.3513], ["Si", 0.9984, 0.5038, 0.0002], ["Si", 0.1658, 0.8392, 1.0], ["Si", 0.9957, 0.0027, 0.9995], ["Si", 0.1651, 0.341, 0.9972], ["Si", 0.3329, 0.6752, 0.0004], ["Si", 0.3259, 0.1668, 0.9991], ["Si", 0.4998, 0.5031, 0.0067], ["Si", 0.6631, 0.8362, 0.9961], ["Si", 0.5002, 0.0122, 0.9972], ["Si", 0.6718, 0.3388, 0.0008], ["Si", 0.8397, 0.6724, 1.0], ["Si", 0.8391, 0.1717, 0.0021], ["C", 0.1658, 0.6713, 0.014], ["C", 0.3335, 0.0047, 0.0141], ["C", 0.1642, 0.1728, 0.0129], ["C", 0.334, 0.5056, 0.0138], ["C", 0.5006, 0.8417, 0.0121], ["C", 0.4983, 0.334, 0.0131], ["C", 0.6682, 0.6709, 0.0123], ["C", 0.8284, 0.999, 0.0142], ["C", 0.6685, 0.1706, 0.0139], ["C", 0.8331, 0.505, 0.0148], ["C", 0.0006, 0.8381, 0.0152], ["C", 0.0026, 0.3397, 0.0151], ["Si", 0.1663, 0.6678, 0.0563], ["Si", 0.333, 0.0001, 0.0562], ["Si", 0.1654, 0.1673, 0.0557], ["Si", 0.3325, 0.5003, 0.057], ["Si", 0.5007, 0.8363, 0.0554], ["Si", 0.4992, 0.3326, 0.0569], ["Si", 0.6675, 0.6682, 0.0566], ["Si", 0.8318, 0.9991, 0.0562], ["Si", 0.6668, 0.1664, 0.0563], ["Si", 0.8339, 0.5009, 0.0567], ["Si", 0.0007, 0.8342, 0.0567], ["Si", 0.0008, 0.3342, 0.0566], ["C", 0.1667, 0.5, 0.0706], ["C", 0.3333, 0.8333, 0.0706], ["C", 0.1667, 1.0, 0.0706], ["C", 0.3333, 0.3333, 0.0706], ["C", 0.5, 0.6667, 0.0706], ["C", 0.5, 0.1667, 0.0706], ["C", 0.6667, 0.5, 0.0706], ["C", 0.8333, 0.8333, 0.0706], ["C", 0.6667, 1.0, 0.0706], ["C", 0.8333, 0.3333, 0.0706], ["C", 0.0, 0.6667, 0.0706], ["C", 0.0, 0.1667, 0.0706], ["Si", 0.1667, 0.5, 0.1132], ["Si", 0.3333, 0.8333, 0.1132], ["Si", 0.1667, 1.0, 0.1132], ["Si", 0.3333, 0.3333, 0.1132], ["Si", 0.5, 0.6667, 0.1132], ["Si", 0.5, 0.1667, 0.1132], ["Si", 0.6667, 0.5, 0.1132], ["Si", 0.8333, 0.8333, 0.1132], ["Si", 0.6667, 1.0, 0.1132], ["Si", 0.8333, 0.3333, 0.1132], ["Si", 0.0, 0.6667, 0.1132], ["Si", 0.0, 0.1667, 0.1132], ["C", 0.1667, 0.6667, 0.1273], ["C", 0.3333, 0.0, 0.1273], ["C", 0.1667, 0.1667, 0.1273], ["C", 0.3333, 0.5, 0.1273], ["C", 0.5, 0.8333, 0.1273], ["C", 0.5, 0.3333, 0.1273], ["C", 0.6667, 0.6667, 0.1273], ["C", 0.8333, 0.0, 0.1273], ["C", 0.6667, 0.1667, 0.1273], ["C", 0.8333, 0.5, 0.1273], ["C", 0.0, 0.8333, 0.1273], ["C", 0.0, 0.3333, 0.1273], ["Si", 0.1667, 0.6667, 0.1698], ["Si", 0.3333, 0.0, 0.1698], ["Si", 0.1667, 0.1667, 0.1698], ["Si", 0.3333, 0.5, 0.1698], ["Si", 0.5, 0.8333, 0.1698], ["Si", 0.5, 0.3333, 0.1698], ["Si", 0.6667, 0.6667, 0.1698], ["Si", 0.8333, 0.0, 0.1698], ["Si", 0.6667, 0.1667, 0.1698], ["Si", 0.8333, 0.5, 0.1698], ["Si", 0.0, 0.8333, 0.1698], ["Si", 0.0, 0.3333, 0.1698], ["C", 1.0, 0.5, 0.1838], ["C", 0.1667, 0.8333, 0.1838], ["C", 0.0, 0.0, 0.1838], ["C", 0.1667, 0.3333, 0.1838], ["C", 0.3333, 0.6667, 0.1838], ["C", 0.3333, 0.1667, 0.1838], ["C", 0.5, 0.5, 0.1838], ["C", 0.6667, 0.8333, 0.1838], ["C", 0.5, 1.0, 0.1838], ["C", 0.6667, 0.3333, 0.1838], ["C", 0.8333, 0.6667, 0.1838], ["C", 0.8333, 0.1667, 0.1838], ["Si", 1.0, 0.5, 0.2263], ["Si", 0.1667, 0.8333, 0.2263], ["Si", 0.0, 0.0, 0.2263], ["Si", 0.1667, 0.3333, 0.2263], ["Si", 0.3333, 0.6667, 0.2263], ["Si", 0.3333, 0.1667, 0.2263], ["Si", 0.5, 0.5, 0.2263], ["Si", 0.6667, 0.8333, 0.2263], ["Si", 0.5, 1.0, 0.2263], ["Si", 0.6667, 0.3333, 0.2263], ["Si", 0.8333, 0.6667, 0.2263], ["Si", 0.8333, 0.1667, 0.2263], ["C", 0.1667, 0.6667, 0.2405], ["C", 0.3333, 0.0, 0.2405], ["C", 0.1667, 0.1667, 0.2405], ["C", 0.3333, 0.5, 0.2405], ["C", 0.5, 0.8333, 0.2405], ["C", 0.5, 0.3333, 0.2405], ["C", 0.6667, 0.6667, 0.2405], ["C", 0.8333, 0.0, 0.2405], ["C", 0.6667, 0.1667, 0.2405], ["C", 0.8333, 0.5, 0.2405], ["C", 0.0, 0.8333, 0.2405], ["C", 0.0, 0.3333, 0.2405], ["H", 0.1667, 0.6667, 0.2646], ["H", 0.3333, 0.0, 0.2646], ["H", 0.1667, 0.1667, 0.2646], ["H", 0.3333, 0.5, 0.2646], ["H", 0.5, 0.8333, 0.2646], ["H", 0.5, 0.3333, 0.2646], ["H", 0.6667, 0.6667, 0.2646], ["H", 0.8333, 0.0, 0.2646], ["H", 0.6667, 0.1667, 0.2646], ["H", 0.8333, 0.5, 0.2646], ["H", 0.0, 0.8333, 0.2646], ["H", 0.0, 0.3333, 0.2646], ["Si", 0.3215, 0.806, 0.6685], ["N", 0.751, 0.0806, 0.7882], ["N", 0.9714, 0.0499, 0.8297], ["O", 0.5322, 0.9967, 0.8271], ["Si", 0.0234, 0.9706, 0.7575], ["O", 0.1771, 0.5268, 0.8556], ["O", 0.2946, 0.4335, 0.7605], ["O", 0.8648, 0.1769, 0.966], ["O", 0.7488, 0.2071, 0.9224], ["O", 0.2739, 0.814, 0.8062], ["Si", 0.84, 0.82, 0.8905], ["Sc", 0.6774, 0.9842, 0.6786], ["N", 0.8078, 0.1656, 0.8497], ["N", 0.6682, 0.2829, 0.8181], ["Si", 0.2227, 0.3914, 0.858], ["N", 0.0693, 0.6904, 0.8798], ["Sc", 0.9433, 0.4869, 0.7472], ["O", 0.1505, 0.3398, 0.6527], ["Sc", 0.3054, 0.621, 0.7394], ["N", 0.9378, 0.5649, 0.8269], ["O", 0.1918, 0.825, 0.6527], ["O", 0.3934, 0.9667, 0.76], ["O", 0.9509, 0.4128, 0.8935], ["Sc", 0.8037, 0.8551, 0.8141], ["O", 0.0801, 0.1395, 0.7681], ["Sc", 0.492, 0.8361, 0.7992], ["O", 0.7287, 0.8366, 0.7111], ["O", 0.4613, 0.6194, 0.7103], ["O", 0.3834, 0.472, 0.8724], ["O", 0.1433, 0.649, 0.7536], ["Si", 0.8316, 0.4246, 0.8044], ["O", 0.164, 0.4558, 0.7109], ["Sc", 0.539, 0.4421, 0.8879], ["O", 0.9489, 0.6867, 0.7075], ["Si", 0.9019, 0.6228, 0.8589], ["Si", 0.6921, 0.1304, 0.8191], ["O", 0.5431, 0.302, 0.7018], ["O", 0.3031, 0.7674, 0.7031], ["N", 0.4975, 0.4173, 0.7985], ["Sc", 0.1472, 0.2778, 0.7333], ["N", 0.4358, 0.2467, 0.8576], ["N", 0.4887, 0.4644, 0.6551], ["N", 0.1199, 0.8981, 0.7698], ["Sc", 0.6071, 0.9302, 0.8679], ["O", 0.3562, 0.612, 0.7997], ["O", 0.3283, 0.6677, 0.652], ["Si", 0.436, 0.1352, 0.8865], ["N", 0.5378, 0.2679, 0.9126], ["O", 0.9355, 0.1674, 0.718], ["N", 0.8192, 0.1537, 0.6554], ["Sc", 0.7636, 0.0195, 0.7465], ["O", 0.5484, 0.0779, 0.8795], ["Sc", 0.8819, 0.8192, 0.6868], ["O", 0.33, 0.6725, 0.9639], ["O", 0.7524, 0.4912, 0.8742], ["Si", 0.9975, 0.8437, 0.949], ["O", 0.8656, 0.6906, 0.9636], ["Si", 0.9335, 0.1142, 0.8623], ["Si", 0.6011, 0.7079, 0.7318], ["Sc", 0.1426, 0.599, 0.8106], ["O", 0.3183, 0.1542, 0.9624], ["O", 0.859, 0.7553, 0.8582], ["O", 0.9843, 0.4874, 0.6529], ["O", 0.6384, 0.5937, 0.7473], ["Si", 0.3161, 0.0112, 0.9462], ["O", 0.476, 0.9514, 0.6547], ["Sc", 0.7415, 0.2879, 0.8791], ["O", 0.5477, 0.789, 0.7554], ["O", 0.9875, 0.5011, 0.9641], ["N", 0.8259, 0.9726, 0.8879], ["N", 0.9865, 0.846, 0.911], ["Sc", 0.9763, 0.3579, 0.9371], ["O", 0.8642, 0.386, 0.7088], ["Sc", 0.1938, 0.1229, 0.8369], ["O", 0.0155, 0.9831, 0.6551], ["Si", 0.1346, 0.8723, 0.8895], ["O", 0.8533, 0.896, 0.7657], ["O", 0.1533, 0.9496, 0.858], ["O", 0.519, 0.8053, 0.9039], ["Si", 0.488, 0.2614, 0.8195], ["O", 0.6787, 0.8296, 0.6526], ["Sc", 0.9884, 0.2111, 0.8012], ["O", 0.7643, 0.4659, 0.7726], ["Sc", 0.4925, 0.1134, 0.7265], ["O", 0.3056, 0.0097, 0.7049], ["Sc", 0.3258, 0.4759, 0.6797], ["N", 0.2166, 0.3407, 0.8205], ["O", 0.7546, 0.6619, 0.8028], ["Sc", 0.1611, 0.8268, 0.7291], ["N", 0.6611, 0.8329, 0.9575], ["Si", 0.2856, 0.5301, 0.943], ["O", 0.2699, 0.2778, 0.7001], ["O", 0.3688, 0.1758, 0.652], ["Sc", 0.8303, 0.0161, 0.9379], ["Sc", 0.971, 0.3077, 0.6835], ["O", 0.6174, 0.8155, 0.8313], ["O", 0.1973, 0.5504, 0.9149], ["Sc", 0.1966, 0.0849, 0.6846], ["Si", 0.5738, 0.728, 0.9269], ["O", 0.4482, 0.557, 0.9343], ["O", 0.834, 0.6671, 0.6529], ["N", 0.3426, 0.1163, 0.8043], ["N", 0.0959, 0.2425, 0.8758], ["N", 0.9634, 0.3982, 0.7876], ["Si", 0.3486, 0.4503, 0.7961], ["N", 0.1703, 0.3728, 0.9595], ["O", 0.6788, 0.3391, 0.9645], ["N", 0.2925, 0.997, 0.9077], ["O", 0.6873, 0.6917, 0.9065], ["N", 0.9787, 0.9838, 0.9616], ["Si", 0.1046, 0.555, 0.8859], ["Si", 0.6575, 0.5372, 0.7805], ["Si", 0.2824, 0.9551, 0.7878], ["O", 0.6263, 0.0457, 0.7168], ["O", 0.6603, 0.3453, 0.651], ["O", 0.042, 0.9684, 0.7189], ["Si", 0.5103, 0.3273, 0.6681], ["Sc", 0.845, 0.5104, 0.6797], ["N", 0.1635, 0.8621, 0.9611], ["Si", 0.6122, 0.21, 0.9394], ["N", 0.4893, 0.0462, 0.9584]]}, "definitions": "The barrier for holes is the channel's valence edge less the insulator's, and that for electrons is the insulator's conduction edge less the channel's. By our own rule, the glass's valence edge passes over one filled level for every 20 anions, which in oxides usually puts it 0.2 to 0.7 eV under the highest, and with nitrogen can put it further. Its conduction edge passes over up to as many empty levels that are spread over fewer than ten atoms.", "run_times": ["r²SCAN and HSE06 on the channel's crystal (8 atoms): 8 s on 16 vCPUs (Intel Xeon).", "melt, quench and vibrations of the glass with PET-MAD, 6 runs (116 atoms): 2,148 to 4,333 s each on 4 vCPUs (AMD EPYC).", "r²SCAN relaxation of the glass in the DFT code, 6 runs (116 atoms): 137 to 401 s each on 16 vCPUs (AMD EPYC, Intel Xeon).", "levels of the glass in the DFT code, once with HSE06 and twice with dielectric-dependent PBE0, 6 runs (116 atoms): 233 to 393 s each on 16 vCPUs (AMD EPYC, Intel Xeon).", "melt and quench of the insulator on the channel with PET-MAD, 10 runs (289 atoms): 1,191 to 6,418 s each on 16 vCPUs (AMD EPYC, Intel Xeon).", "r²SCAN relaxation of the stack in the DFT code, 10 runs (385 atoms): 207 to 431 s each on 16 vCPUs (Intel Xeon)."]}